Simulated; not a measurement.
{"material": "Ho on Ga₂AsP(001)", "family": "semiconductors under one contact", "design": {"semiconductor": "Ga2AsP", "face": "(001)", "contact": "Ho"}, "name": "Ho on Ga₂AsP(001)", "semiconductor": "Ga2AsP", "semiconductor_face": "(001)", "contact": "Ho", "contact_structure": "hcp", "contact_space_group": "P6_3/mmc", "spin": "none, so any magnetic order is left out", "terminating_element": null, "segregated_element": null, "method": "Periodic cells of alternating semiconductor and contact, each with two interfaces and its own orientation of the contact, which takes the strain. The learned potential PET-MAD chose each cell's endings and arrangement. Our DFT code then relaxed all but the semiconductor's middle in r²SCAN (PAW, 480 eV). A barrier joins r²SCAN's Fermi level to the bulk's HSE06 band edges through the electrostatic potential in that middle, with spin–orbit coupling in the valence edge. It and the interface energy are means of the cell's two interfaces. The interface energy is against the bulk semiconductor and the strained contact, whose strain energy is the learned potential's, at the chemical potentials given, which are in the middle of any range that is left free, and against the pure element for any added atoms. That with no reservoir has each cell at the potentials that favour it least, of those that the two crystals allow with the difference between the two mixed elements held as given. A relaxation has settled once its forces are under 0.12 eV/Å and the next step promises under 0.03 eV, or once they are under 0.35 eV/Å and two steps have gained under 0.03 eV.", "check_against_measurements": {"summary": "The calculated electron barriers were compared with 84 published values, for cleanly laid metals and a few silicides on 16 semiconductors, and their difference between two semiconductors under one contact was 0.42 eV off (root mean square), or 0.38 eV without two partly finished cases. Diamond, SiC, GaN and ZnO were then set aside, as their barriers had been 0.6 to 1.2 eV off in separate checks of changing the contact, and on the other eleven it was 0.30 eV off, against 0.58 eV for predicting none, with barriers that were 0.16 eV too low on average, and nearly 0.4 eV on ZnS, ZnTe and CdTe. The difference between two contacts on one III–V crystal was worse than predicting none, and so was that between two nitrides or other such compounds on Si or Ge. On Ge, counting a later comparison, six of the seven contacts that were calculated under 0.35 eV measure 0.49 to 0.60. The ordered alloys, InAs, GaSb, AlSb, AlP, BP, BAs, BeTe, CdSe, the polar faces of CdS, compound contacts on any of these but Si and Ge, hole barriers, interface energies and the effect of changing the face are unchecked.", "properties": {"electron barrier": {"bar": "missed, with an error in a change of 0.42 eV, against a bar of 0.40 and 1.50 for predicting no change, once two partly finished cases are counted", "least_change_taken_as_resolved": "0.45 eV"}}, "failed": {"a barrier's change between two contacts on one III–V crystal": "an error in a change of 0.22 eV, against a bar of 0.40 and 0.17 for predicting no change", "a barrier's change between two nitrides or other such compounds on Si or Ge": "an error in a change of 0.36 eV, against a bar of 0.40 and 0.26 for predicting no change"}}, "known_limit": "Where our DFT code holds a lanthanide's 4f shell in the core, it uses pslibrary's PAW files with an added f projector. That projector was set by agreement with VASP, so a repeat in VASP isn't wholly independent.", "notes": ["arsenic's chemical potential is against its layers as r²SCAN relaxed them, which lie much further apart than in grey arsenic", "the 4f electrons of Ho are held in the core, as for a trivalent atom", "every interface is clean and at 0 K; the search lets the outer 3 to 4 Å of each crystal mix, which for a reactive metal can take up most or all of the contact, as that may be only 11 Å thick", "the search is short and can miss the lowest arrangement, and the barriers have no image lowering or band bending", "the k-mesh is shifted to leave out the zone's centre, so states at a band's very edge aren't sampled; a negative barrier means that the Fermi level lies in the band, and its size is rough", "VASP supplied the band edges' small steps from the k-mesh to the true extrema, and the spin–orbit shift", "the learned potential was given Y in place of Ho", "the two mixed elements' chemical potentials differ as the energies of formation of GaAs and GaP do, or as nearly as the contact allows", "Ga₂AsP is an ordered crystal, which stands for the alloy with equal parts"], "caution": "Some of these results are doubtful; see the notes after them.", "electron_barrier_eV": 0.44, "hole_barrier_eV": 1.37, "hse06_band_gap_eV": 1.81, "interface_energy_J_per_m2": -4.15, "interface_energy_with_no_reservoir_J_per_m2": -3.78, "values_are": "means over the cells", "cells_without_a_result": 0, "barrier_standard_error_eV": 0.1, "barrier_standard_error_is": "from the 0.14 eV by which such a contact's cells usually scatter", "chemical_potentials_against_the_elements_eV": {"Ga": -0.44, "As": -0.44, "P": -0.59, "Ho": 0.0}, "cells": [{"contact_face": "(10-10)", "contact_strains_percent": [2.7, -0.0], "area_angstrom2": 61.8, "formula": "As21Ga36Ho29P22", "electron_barrier_eV": 0.41, "hole_barrier_eV": 1.4, "interface_energy_J_per_m2": -4.37, "k_mesh": [6, 2, 1], "largest_force_eV_per_angstrom": 0.125, "relaxation_settled": false, "thickest_mixed_layer_angstrom": 8.3, "contact_atoms": 29, "contact_atoms_over_3.6_angstrom_from_the_semiconductors": 0, "structure_from_the_learned_potential": {"lattice_angstrom": [[3.93, 3.931, 0.0], [-7.861, 7.861, 0.0], [-2.034, -0.561, 40.789]], "species": ["Ho", "P", "Ho", "P", "Ho", "P", "Ho", "Ga", "P", "Ho", "Ho", "P", "Ga", "Ga", "Ga", "Ho", "Ho", "Ho", "As", "As", "As", "As", "Ga", "Ga", "Ga", "Ga", "P", "P", "P", "P", "Ga", "Ga", "Ga", "Ga", "As", "As", "As", "As", "Ga", "Ga", "Ga", "Ga", "P", "P", "P", "P", "Ga", "Ga", "Ga", "Ga", "As", "As", "As", "As", "Ga", "Ga", "Ga", "Ga", "P", "P", "P", "P", "Ga", "Ga", "Ga", "Ga", "As", "As", "As", "As", "Ga", "Ga", "Ga", "Ga", "P", "P", "P", "P", "Ho", "Ho", "Ga", "Ga", "Ho", "Ga", "P", "Ho", "Ho", "As", "Ho", "As", "As", "Ho", "Ga", "Ho", "Ho", "Ho", "Ho", "As", "As", "Ho", "Ho", "Ho", "Ho", "Ho", "Ho", "Ho", "Ho", "Ho"], "cartesian_positions_angstrom": [[-0.248, 4.257, -17.7], [-4.88, 8.419, -18.369], [-2.772, 6.608, -18.02], [0.724, 3.261, -15.239], [-5.129, 8.958, -15.619], [-2.376, 8.021, -15.704], [-1.412, 5.391, -14.648], [-7.229, 7.156, -14.923], [-2.959, 3.133, -14.002], [-5.11, 5.004, -13.456], [0.08, 1.9, -12.894], [-5.649, 7.702, -13.141], [-5.179, 11.03, -13.334], [0.813, 5.014, -12.754], [-3.179, 7.139, -12.357], [-2.041, 4.045, -11.178], [-5.881, 7.807, -10.462], [2.012, 3.893, -10.435], [-3.916, 5.807, -9.992], [-0.052, 2.026, -9.931], [0.005, 6.011, -9.968], [-3.906, 9.715, -9.828], [-1.954, 5.96, -8.427], [-1.936, 9.627, -8.32], [1.842, 5.996, -8.28], [-5.773, 9.834, -8.149], [-1.966, 7.791, -6.942], [-5.895, 7.788, -6.993], [1.958, 3.98, -6.952], [-1.962, 4.007, -6.988], [-3.93, 3.931, -5.61], [-3.93, 7.862, -5.61], [0.0, 0.0, -5.61], [0.0, 3.931, -5.61], [-3.93, 5.896, -4.171], [-3.93, 9.827, -4.171], [0.0, 1.965, -4.171], [0.0, 5.896, -4.171], [-1.965, 9.827, -2.731], [-5.896, 9.827, -2.731], [1.965, 5.896, -2.731], [-1.965, 5.896, -2.731], [-1.965, 7.862, -1.39], [-5.896, 7.862, -1.39], [1.965, 3.931, -1.39], [-1.965, 3.931, -1.39], [-3.93, 3.931, -0.048], [-3.93, 7.862, -0.048], [0.0, 0.0, -0.048], [0.0, 3.931, -0.048], [-3.93, 5.896, 1.39], [-3.93, 9.827, 1.39], [0.0, 1.965, 1.39], [0.0, 5.896, 1.39], [-1.965, 9.827, 2.83], [-5.896, 9.827, 2.83], [1.965, 5.896, 2.83], [-1.965, 5.896, 2.83], [-1.965, 7.862, 4.172], [-5.896, 7.862, 4.172], [1.965, 3.931, 4.172], [-1.965, 3.931, 4.172], [-3.93, 3.931, 5.513], [-3.93, 7.862, 5.513], [0.0, 0.0, 5.513], [0.0, 3.931, 5.513], [-3.772, 5.9, 6.94], [-3.836, 9.839, 6.959], [-0.124, 1.962, 6.989], [-0.092, 5.872, 6.983], [1.948, 2.043, 8.204], [1.742, 5.867, 8.48], [-1.946, 5.839, 8.59], [-5.652, 5.879, 8.33], [-2.04, 7.913, 9.765], [-2.033, 3.844, 10.014], [1.904, 3.878, 9.894], [-5.841, 7.923, 9.786], [-0.001, 1.879, 10.492], [-3.857, 9.904, 10.331], [-0.234, 7.918, 11.202], [-3.232, 6.099, 12.632], [-1.994, 3.326, 12.908], [-0.554, 5.775, 12.828], [0.053, 1.601, 13.312], [-1.831, 8.388, 13.786], [-5.566, 7.904, 12.645], [-3.861, 10.105, 13.096], [1.702, 3.775, 13.633], [-4.428, 6.81, 15.022], [0.289, 6.892, 15.186], [-1.982, 5.321, 15.858], [-0.271, 2.768, 18.145], [-3.878, 8.401, 17.259], [-7.167, 8.15, 15.994], [-2.79, 1.483, 17.441], [-4.914, 5.04, 17.183], [-5.747, 10.707, 16.404], [-1.285, 6.506, 18.527], [-5.291, 10.702, 19.279], [0.008, 5.289, 21.067], [-2.621, 7.861, 20.581], [-0.386, 1.862, 20.93], [-2.975, 4.438, 19.667], [-5.97, 7.325, 19.816], [0.581, 4.704, 24.885], [-1.845, 7.061, 23.962], [-4.696, 9.638, 22.957]]}, "structure_relaxed_in_r2scan": {"lattice_angstrom": [[3.93, 3.931, 0.0], [-7.861, 7.861, 0.0], [-2.691, -0.36, 39.481]], "species": ["Ho", "P", "Ho", "P", "Ho", "P", "Ho", "Ga", "P", "Ho", "Ho", "P", "Ga", "Ga", "Ga", "Ho", "Ho", "Ho", "As", "As", "As", "As", "Ga", "Ga", "Ga", "Ga", "P", "P", "P", "P", "Ga", "Ga", "Ga", "Ga", "As", "As", "As", "As", "Ga", "Ga", "Ga", "Ga", "P", "P", "P", "P", "Ga", "Ga", "Ga", "Ga", "As", "As", "As", "As", "Ga", "Ga", "Ga", "Ga", "P", "P", "P", "P", "Ga", "Ga", "Ga", "Ga", "As", "As", "As", "As", "Ga", "Ga", "Ga", "Ga", "P", "P", "P", "P", "Ho", "Ho", "Ga", "Ga", "Ho", "Ga", "P", "Ho", "Ho", "As", "Ho", "As", "As", "Ho", "Ga", "Ho", "Ho", "Ho", "Ho", "As", "As", "Ho", "Ho", "Ho", "Ho", "Ho", "Ho", "Ho", "Ho", "Ho"], "cartesian_positions_angstrom": [[-0.565, 4.291, -15.989], [-4.972, 7.552, -18.438], [-2.476, 6.602, -17.822], [0.45, 1.706, -15.779], [-5.257, 7.728, -15.581], [-2.538, 6.595, -15.097], [-0.762, 6.316, -12.819], [-6.447, 5.223, -14.953], [-2.282, 3.852, -13.297], [-4.117, 6.043, -12.788], [0.045, 2.083, -13.091], [-5.071, 8.97, -12.974], [-3.031, 11.049, -12.989], [1.459, 5.646, -14.613], [-2.758, 8.688, -11.832], [-2.041, 3.893, -10.599], [-5.812, 7.942, -10.44], [2.308, 3.726, -11.185], [-3.936, 5.895, -9.92], [0.016, 1.998, -10.121], [0.025, 5.782, -10.067], [-3.876, 9.86, -9.662], [-1.926, 5.97, -8.39], [-1.864, 9.705, -8.249], [1.956, 5.84, -8.36], [-5.932, 9.888, -8.208], [-1.953, 7.809, -6.914], [-5.899, 7.834, -6.961], [1.959, 3.963, -6.917], [-1.97, 3.938, -7.01], [-3.93, 3.931, -5.61], [-3.93, 7.862, -5.61], [0.0, 0.0, -5.61], [0.0, 3.931, -5.61], [-3.93, 5.896, -4.171], [-3.93, 9.827, -4.171], [0.0, 1.965, -4.171], [0.0, 5.896, -4.171], [-1.965, 9.827, -2.731], [-5.896, 9.827, -2.731], [1.965, 5.896, -2.731], [-1.965, 5.896, -2.731], [-1.965, 7.862, -1.39], [-5.896, 7.862, -1.39], [1.965, 3.931, -1.39], [-1.965, 3.931, -1.39], [-3.93, 3.931, -0.048], [-3.93, 7.862, -0.048], [0.0, 0.0, -0.048], [0.0, 3.931, -0.048], [-3.93, 5.896, 1.39], [-3.93, 9.827, 1.39], [0.0, 1.965, 1.39], [0.0, 5.896, 1.39], [-1.965, 9.827, 2.83], [-5.896, 9.827, 2.83], [1.965, 5.896, 2.83], [-1.965, 5.896, 2.83], [-1.965, 7.862, 4.172], [-5.896, 7.862, 4.172], [1.965, 3.931, 4.172], [-1.965, 3.931, 4.172], [-3.93, 3.931, 5.513], [-3.93, 7.862, 5.513], [0.0, 0.0, 5.513], [0.0, 3.931, 5.513], [-3.767, 5.903, 6.921], [-3.817, 9.831, 6.951], [-0.108, 1.96, 6.977], [-0.077, 5.876, 6.937], [1.975, 1.944, 8.202], [1.733, 5.853, 8.468], [-1.913, 5.838, 8.569], [-5.639, 5.92, 8.349], [-1.962, 7.92, 9.726], [-1.958, 3.841, 9.914], [1.937, 3.862, 9.949], [-5.805, 7.854, 9.891], [0.017, 1.884, 10.357], [-3.87, 9.812, 10.324], [-0.096, 8.041, 11.076], [-3.069, 6.27, 12.632], [-2.031, 3.501, 12.948], [-0.544, 5.929, 12.66], [0.015, 1.807, 13.042], [-1.293, 8.682, 13.748], [-5.746, 7.913, 12.843], [-3.774, 9.852, 13.017], [1.92, 3.8, 12.942], [-5.62, 7.304, 15.784], [0.605, 7.417, 15.621], [-2.076, 6.051, 15.542], [-0.409, 2.543, 18.664], [-3.943, 9.51, 15.806], [-7.748, 9.596, 15.799], [-3.175, 1.52, 17.736], [-4.978, 4.921, 17.368], [-5.822, 11.604, 15.843], [-1.721, 6.383, 18.603], [-5.408, 10.917, 18.694], [-0.645, 5.268, 21.565], [-3.192, 8.308, 19.975], [-1.3, 1.713, 21.228], [-3.145, 4.15, 19.827], [-6.333, 7.883, 18.628], [0.168, 2.846, 24.35], [-2.683, 7.572, 23.685], [-5.942, 9.469, 21.636]]}}, {"contact_face": "(10-10)", "contact_strains_percent": [-2.5, -5.1], "area_angstrom2": 92.7, "formula": "As32Ga54Ho38P31", "electron_barrier_eV": 0.47, "hole_barrier_eV": 1.34, "interface_energy_J_per_m2": -3.94, "depth_of_the_deepest_atom_whose_bonding_differs_from_the_bulks_angstrom": 4.1, "k_mesh": [4, 4, 1], "largest_force_eV_per_angstrom": 0.051, "relaxation_settled": true, "thickest_mixed_layer_angstrom": 8.4, "contact_atoms": 38, "contact_atoms_over_3.6_angstrom_from_the_semiconductors": 0, "structure_from_the_learned_potential": {"lattice_angstrom": [[3.93, 7.861, 0.0], [-7.861, 7.861, 0.0], [-1.05, -1.105, 38.685]], "species": ["Ho", "Ho", "P", "P", "P", "P", "P", "Ho", "Ho", "Ho", "Ho", "Ho", "Ga", "P", "Ho", "Ga", "Ho", "P", "As", "Ga", "Ga", "Ga", "Ga", "Ho", "Ho", "Ho", "Ho", "As", "As", "As", "As", "Ho", "As", "As", "Ga", "Ga", "Ga", "Ga", "Ga", "Ga", "P", "P", "P", "P", "P", "P", "Ga", "Ga", "Ga", "Ga", "Ga", "Ga", "As", "As", "As", "As", "As", "As", "Ga", "Ga", "Ga", "Ga", "Ga", "Ga", "P", "P", "P", "P", "P", "P", "Ga", "Ga", "Ga", "Ga", "Ga", "Ga", "As", "As", "As", "As", "As", "As", "Ga", "Ga", "Ga", "Ga", "Ga", "Ga", "P", "P", "P", "P", "P", "P", "Ga", "Ga", "Ga", "Ga", "Ga", "Ga", "As", "As", "As", "As", "As", "As", "Ga", "Ga", "Ga", "Ga", "Ga", "Ga", "P", "P", "P", "P", "P", "P", "Ho", "Ho", "Ho", "Ho", "Ga", "Ga", "Ga", "Ho", "Ho", "As", "As", "Ga", "Ho", "Ga", "As", "Ho", "Ho", "Ho", "Ga", "As", "As", "Ho", "Ho", "Ho", "As", "Ho", "Ho", "Ho", "Ho", "Ho", "As", "Ho", "Ho", "Ho", "Ho", "Ho", "Ho"], "cartesian_positions_angstrom": [[1.65, 3.712, -18.657], [-1.536, 2.877, -18.025], [-1.609, 8.693, -17.754], [-3.775, 13.829, -18.67], [-5.364, 10.749, -16.065], [-2.649, 4.764, -15.96], [-1.169, 0.913, -15.903], [0.057, 10.047, -15.773], [3.161, 5.614, -15.953], [-0.083, 3.889, -14.919], [-2.302, 7.525, -15.124], [-6.785, 7.759, -14.182], [0.659, 6.984, -15.491], [-1.527, 10.292, -13.333], [-4.37, 10.379, -13.479], [-1.755, 1.872, -13.499], [-3.499, 4.758, -13.176], [-4.203, 7.554, -13.179], [-0.884, 5.859, -12.917], [1.751, 5.875, -13.356], [-3.708, 13.25, -12.753], [0.509, 2.029, -12.418], [0.115, 8.337, -13.286], [-2.037, 7.845, -11.199], [-5.878, 7.724, -10.906], [2.003, 7.892, -10.934], [-2.105, 11.68, -10.789], [0.039, 5.99, -9.779], [-3.928, 5.78, -10.008], [-0.001, 2.014, -9.884], [-4.011, 9.784, -9.97], [1.848, 4.117, -10.785], [-3.96, 13.776, -9.754], [-0.051, 9.835, -9.999], [-1.972, 5.831, -8.378], [-2.087, 2.055, -8.37], [-5.835, 5.865, -8.271], [-1.891, 9.724, -8.305], [-5.9, 9.803, -8.292], [1.892, 5.987, -8.154], [-1.968, 11.737, -6.986], [-5.88, 7.842, -6.968], [1.97, 3.924, -6.96], [1.979, 7.966, -6.937], [-1.973, 3.941, -6.976], [-1.995, 7.795, -6.982], [-3.93, 3.931, -5.61], [-3.93, 7.862, -5.61], [-3.93, 11.792, -5.61], [0.0, 0.0, -5.61], [0.0, 3.931, -5.61], [0.0, 7.862, -5.61], [-3.93, 5.896, -4.171], [-3.93, 9.827, -4.171], [-3.93, 13.758, -4.171], [0.0, 1.965, -4.171], [0.0, 5.896, -4.171], [0.0, 9.827, -4.171], [-1.965, 13.758, -2.731], [-5.896, 9.827, -2.731], [1.965, 5.896, -2.731], [1.965, 9.827, -2.731], [-1.965, 5.896, -2.731], [-1.965, 9.827, -2.731], [-1.965, 11.792, -1.39], [-5.896, 7.862, -1.39], [1.965, 3.931, -1.39], [1.965, 7.862, -1.39], [-1.965, 3.931, -1.39], [-1.965, 7.862, -1.39], [-3.93, 3.931, -0.048], [-3.93, 7.862, -0.048], [-3.93, 11.792, -0.048], [0.0, 0.0, -0.048], [0.0, 3.931, -0.048], [0.0, 7.862, -0.048], [-3.93, 5.896, 1.39], [-3.93, 9.827, 1.39], [-3.93, 13.758, 1.39], [0.0, 1.965, 1.39], [0.0, 5.896, 1.39], [0.0, 9.827, 1.39], [-1.965, 13.758, 2.83], [-5.896, 9.827, 2.83], [1.965, 5.896, 2.83], [1.965, 9.827, 2.83], [-1.965, 5.896, 2.83], [-1.965, 9.827, 2.83], [-1.965, 11.792, 4.172], [-5.896, 7.862, 4.172], [1.965, 3.931, 4.172], [1.965, 7.862, 4.172], [-1.965, 3.931, 4.172], [-1.965, 7.862, 4.172], [-3.93, 3.931, 5.513], [-3.93, 7.862, 5.513], [-3.93, 11.792, 5.513], [0.0, 0.0, 5.513], [0.0, 3.931, 5.513], [0.0, 7.862, 5.513], [-3.926, 5.9, 6.933], [-3.848, 9.821, 6.958], [-3.943, 13.765, 6.944], [-0.006, 1.97, 7.056], [0.028, 5.895, 6.973], [-0.091, 9.815, 6.961], [-5.901, 5.928, 8.326], [2.006, 5.863, 8.418], [-1.974, 5.838, 8.345], [-5.712, 9.857, 8.419], [1.77, 9.782, 8.424], [-1.973, 9.776, 8.52], [-1.959, 11.82, 9.701], [-1.967, 7.795, 9.846], [1.989, 7.775, 9.968], [-5.878, 11.87, 9.978], [-5.9, 7.77, 9.934], [-2.025, 3.98, 10.026], [-0.019, 2.04, 10.268], [-3.814, 13.435, 10.975], [-0.052, 5.945, 10.699], [-3.937, 5.857, 10.751], [-2.304, 8.722, 12.112], [-1.329, 11.298, 11.988], [-3.665, 10.711, 13.003], [-5.518, 8.359, 12.662], [1.904, 8.05, 12.758], [0.095, 2.147, 13.006], [-3.757, 14.478, 13.624], [-0.333, 9.521, 13.819], [-2.196, 3.804, 13.148], [-0.77, 6.828, 13.678], [-3.46, 6.428, 13.657], [1.698, 4.482, 13.653], [-3.175, 8.99, 15.419], [-1.839, 12.667, 14.426], [3.24, 6.092, 15.911], [-0.77, 10.496, 16.15], [-0.495, 4.118, 15.572], [0.467, 7.627, 16.291], [0.639, 1.158, 15.704], [-2.685, 5.722, 16.377], [-4.833, 9.773, 17.824], [-4.716, 7.104, 18.856], [1.501, 4.393, 17.47], [-1.57, 9.086, 18.767], [-2.895, 12.115, 17.828], [-2.022, 2.737, 17.535], [-4.134, 4.246, 18.926], [3.269, 7.411, 18.434], [-4.216, 9.856, 20.845], [0.616, 6.58, 20.247], [-1.967, 12.285, 21.232], [4.152, 7.404, 21.403], [-2.074, 4.918, 20.713]]}, "structure_relaxed_in_r2scan": {"lattice_angstrom": [[3.93, 7.861, 0.0], [-7.861, 7.861, 0.0], [-1.076, -1.133, 38.157]], "species": ["Ho", "Ho", "P", "P", "P", "P", "P", "Ho", "Ho", "Ho", "Ho", "Ho", "Ga", "P", "Ho", "Ga", "Ho", "P", "As", "Ga", "Ga", "Ga", "Ga", "Ho", "Ho", "Ho", "Ho", "As", "As", "As", "As", "Ho", "As", "As", "Ga", "Ga", "Ga", "Ga", "Ga", "Ga", "P", "P", "P", "P", "P", "P", "Ga", "Ga", "Ga", "Ga", "Ga", "Ga", "As", "As", "As", "As", "As", "As", "Ga", "Ga", "Ga", "Ga", "Ga", "Ga", "P", "P", "P", "P", "P", "P", "Ga", "Ga", "Ga", "Ga", "Ga", "Ga", "As", "As", "As", "As", "As", "As", "Ga", "Ga", "Ga", "Ga", "Ga", "Ga", "P", "P", "P", "P", "P", "P", "Ga", "Ga", "Ga", "Ga", "Ga", "Ga", "As", "As", "As", "As", "As", "As", "Ga", "Ga", "Ga", "Ga", "Ga", "Ga", "P", "P", "P", "P", "P", "P", "Ho", "Ho", "Ho", "Ho", "Ga", "Ga", "Ga", "Ho", "Ho", "As", "As", "Ga", "Ho", "Ga", "As", "Ho", "Ho", "Ho", "Ga", "As", "As", "Ho", "Ho", "Ho", "As", "Ho", "Ho", "Ho", "Ho", "Ho", "As", "Ho", "Ho", "Ho", "Ho", "Ho", "Ho"], "cartesian_positions_angstrom": [[1.655, 3.601, -18.532], [-1.524, 2.922, -17.862], [-1.453, 8.739, -17.522], [-3.649, 13.89, -18.396], [-5.359, 10.897, -15.91], [-2.608, 4.739, -15.832], [-1.083, 1.017, -15.767], [0.144, 10.05, -15.584], [3.24, 5.679, -15.795], [-0.036, 3.913, -14.747], [-2.301, 7.583, -15.034], [-6.759, 7.773, -14.095], [0.604, 6.86, -15.264], [-1.527, 10.22, -13.224], [-4.378, 10.407, -13.391], [-1.645, 1.631, -13.434], [-3.842, 4.979, -13.178], [-4.215, 7.702, -13.135], [-1.139, 5.868, -12.955], [1.992, 5.928, -13.123], [-3.318, 13.153, -12.87], [0.546, 2.052, -12.33], [0.107, 8.26, -13.138], [-2.026, 7.88, -11.171], [-5.864, 7.727, -10.87], [2.006, 7.884, -10.842], [-2.066, 11.653, -10.754], [0.056, 5.97, -9.772], [-3.918, 5.775, -9.963], [0.014, 2.022, -9.821], [-4.002, 9.795, -9.912], [1.898, 4.152, -10.776], [-3.929, 13.773, -9.731], [-0.064, 9.802, -9.895], [-1.948, 5.828, -8.384], [-2.065, 2.056, -8.349], [-5.832, 5.883, -8.258], [-1.923, 9.723, -8.271], [-5.904, 9.816, -8.287], [1.913, 5.98, -8.155], [-1.967, 11.752, -6.964], [-5.883, 7.859, -6.94], [1.971, 3.929, -6.942], [1.978, 7.96, -6.92], [-1.974, 3.945, -6.954], [-1.991, 7.784, -6.956], [-3.93, 3.931, -5.61], [-3.93, 7.862, -5.61], [-3.93, 11.792, -5.61], [0.0, 0.0, -5.61], [0.0, 3.931, -5.61], [0.0, 7.862, -5.61], [-3.93, 5.896, -4.171], [-3.93, 9.827, -4.171], [-3.93, 13.758, -4.171], [0.0, 1.965, -4.171], [0.0, 5.896, -4.171], [0.0, 9.827, -4.171], [-1.965, 13.758, -2.731], [-5.896, 9.827, -2.731], [1.965, 5.896, -2.731], [1.965, 9.827, -2.731], [-1.965, 5.896, -2.731], [-1.965, 9.827, -2.731], [-1.965, 11.792, -1.39], [-5.896, 7.862, -1.39], [1.965, 3.931, -1.39], [1.965, 7.862, -1.39], [-1.965, 3.931, -1.39], [-1.965, 7.862, -1.39], [-3.93, 3.931, -0.048], [-3.93, 7.862, -0.048], [-3.93, 11.792, -0.048], [0.0, 0.0, -0.048], [0.0, 3.931, -0.048], [0.0, 7.862, -0.048], [-3.93, 5.896, 1.39], [-3.93, 9.827, 1.39], [-3.93, 13.758, 1.39], [0.0, 1.965, 1.39], [0.0, 5.896, 1.39], [0.0, 9.827, 1.39], [-1.965, 13.758, 2.83], [-5.896, 9.827, 2.83], [1.965, 5.896, 2.83], [1.965, 9.827, 2.83], [-1.965, 5.896, 2.83], [-1.965, 9.827, 2.83], [-1.965, 11.792, 4.172], [-5.896, 7.862, 4.172], [1.965, 3.931, 4.172], [1.965, 7.862, 4.172], [-1.965, 3.931, 4.172], [-1.965, 7.862, 4.172], [-3.93, 3.931, 5.513], [-3.93, 7.862, 5.513], [-3.93, 11.792, 5.513], [0.0, 0.0, 5.513], [0.0, 3.931, 5.513], [0.0, 7.862, 5.513], [-3.922, 5.9, 6.924], [-3.869, 9.82, 6.945], [-3.96, 13.767, 6.932], [-0.014, 1.967, 6.989], [-0.004, 5.899, 6.95], [-0.079, 9.816, 6.945], [-5.909, 5.971, 8.307], [1.959, 5.878, 8.391], [-1.978, 5.829, 8.382], [-5.768, 9.87, 8.382], [1.782, 9.764, 8.432], [-1.978, 9.774, 8.489], [-1.996, 11.832, 9.648], [-1.953, 7.813, 9.847], [2.011, 7.711, 10.024], [-5.937, 11.876, 9.901], [-5.928, 7.814, 9.909], [-2.019, 4.043, 10.129], [-0.09, 2.037, 10.246], [-3.878, 13.437, 10.902], [-0.05, 5.975, 10.733], [-3.982, 5.905, 10.704], [-2.317, 8.843, 12.085], [-1.307, 11.314, 11.864], [-3.723, 10.843, 12.838], [-5.527, 8.455, 12.564], [2.021, 8.013, 12.78], [0.077, 2.178, 13.016], [-3.617, 14.492, 13.499], [-0.31, 9.429, 13.641], [-2.199, 3.831, 13.022], [-0.777, 6.718, 13.639], [-3.427, 6.472, 13.53], [1.718, 4.478, 13.534], [-3.13, 9.059, 15.191], [-1.728, 12.746, 14.246], [3.195, 6.119, 15.664], [-0.76, 10.511, 15.908], [-0.49, 4.435, 15.428], [0.427, 7.516, 16.2], [0.882, 0.993, 15.665], [-2.788, 5.803, 16.225], [-4.65, 9.77, 17.681], [-4.68, 7.119, 18.761], [1.571, 4.374, 17.312], [-1.569, 9.176, 18.504], [-2.891, 12.19, 17.594], [-1.972, 2.731, 17.177], [-4.12, 4.242, 18.638], [3.189, 7.375, 18.182], [-4.151, 9.876, 20.652], [0.61, 6.628, 19.99], [-1.978, 12.354, 20.974], [4.238, 7.494, 21.086], [-2.039, 4.888, 20.391]]}}], "notes_on_the_results": {"notes": ["in cells 1 and 2 the two interfaces together are rich in the semiconductor's anions, as the search could choose among a face's endings and add atoms; a real contact with fewer to draw on could have another barrier", "in cells 1 and 2 none of the contact's atoms is clear of the semiconductor's, so the Fermi level is the reacted layer's, which needn't be a metal", "the relaxation of cell 1 stopped before it had settled, so those values aren't a fully relaxed interface's", "in all of its cells the two crystals have mixed, so the interface isn't abrupt: the barrier there is that of the mixed layer found, and not of the contact's own crystal and face, and the interface energy includes the heat of that reaction, as far as this thin cell and short search let it go", "the search could add or remove atoms at the chemical potentials given, as if from a reservoir, and the interface energy includes what that gained; had the two crystals been their only source, with pure elements left over or the alloy's proportions shifted, the same cells would give −3.78 J/m², or less if those elements reacted in turn", "in cells 1 and 2 the thin contact has sheared, changed its structure or lost its order, as most atoms in its middle have left its crystal's sites, and the interface energy includes what that gained", "along (001) this ordered alloy is a stack of pure planes, and the search tried only three of each face's four endings, so which parent compound's layer meets the contact, and a surplus of up to a plane, may come from that limit or from only a slight preference"]}, "run_times": ["structure search with the learned potential PET-MAD, 2 runs (108 to 155 atoms): 414 to 541 s each on 16 vCPUs (AMD EPYC, Intel Xeon).", "r²SCAN relaxation in our DFT code, 2 runs (108 to 155 atoms): 540 to 629 s each on 16 vCPUs (AMD EPYC).", "r²SCAN single point in our DFT code (108 atoms): 599 s on 16 vCPUs (Intel Xeon).", "r²SCAN single point in our DFT code (155 atoms): 161 s on 60 vCPUs (AMD EPYC)."]}